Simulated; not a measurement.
{"formula": "Li5GaS4", "space_group": "P2_1/m", "property": "phonon spectrum", "method": {"name": "harmonic phonons by finite displacements in r²SCAN", "program": "The DFT code for the forces and phonopy 4.13 for the interpolation, with our own scripts for the force constants and sums", "known_error": "In our tests of r²SCAN on insulators without moments, the highest optical frequency at Γ, without any longitudinal shift, was typically 1.3% from the measured one (91 crystals) and the entropy at 298 K 1.2% (62), with nine in ten within about 6 and 4%, but one soft polar mode was 30% too low."}, "notes": ["The force constants are from frozen waves at 8 distinct wavevectors, on a superlattice that is at least 12 Å across.", "The LO–TO splitting is from Born charges and ε∞ found by perturbation theory with r²SCAN.", "The optical frequencies at Γ are without the shift of the longitudinal modes.", "The sums over the modes are given whether or not the crystal survives to each temperature, and leave out anharmonicity and thermal expansion.", "An instability between the calculated wavevectors could be missed, as could a weak one to a uniform strain.", "The Debye temperature is that of a Debye spectrum with the same mean frequency, and can lie far from the usual one, which rests on the sound waves.", "The dispersion's lines are in the reciprocal axes of the conventional cell, and run from Γ up to the wave that doubles the primitive cell. A point with * is interpolated, which is least sure for the lowest branches, and can make a real mode imaginary. At ζ = 0 the longitudinal modes have their shift for that direction.", "Wavevectors q are in the reciprocal axes of the conventional cell.", "The remaining notes are on the crystal's structure and ground state.", "The gap in r²SCAN is typically 20 to 30% too narrow, by our tests."], "values": {"has_imaginary_modes": false, "highest_frequency_cm-1": 474, "optical_frequencies_at_gamma_cm-1": [81, 95, 107, 108, 127, 137, 144, 147, 152, 155, 159, 166, 167, 168, 176, 178, 179, 193, 197, 201, 204, 208, 215, 216, 217, 222, 231, 243, 245, 250, 262, 286, 292, 292, 307, 308, 314, 322, 327, 329, 336, 340, 349, 363, 366, 373, 383, 390, 394, 396, 397, 408, 416, 423, 425, 426, 445], "highest_longitudinal_frequency_at_gamma_cm-1": 474, "frequencies_at_zone_boundary_cm-1": {"q = (0, 0, 1/2)": [43, 69, 74, 77, 83, 95, 104, 128, 138, 147, 150, 155, 156, 160, 162, 164, 165, 175, 179, 181, 182, 200, 203, 210, 214, 216, 218, 226, 231, 234, 237, 249, 250, 260, 286, 287, 298, 307, 316, 318, 320, 323, 325, 333, 342, 343, 349, 362, 376, 383, 396, 400, 404, 409, 416, 421, 430, 441, 462, 466], "q = (0, 1/2, 0)": [50, 50, 72, 72, 94, 94, 127, 127, 148, 148, 149, 149, 159, 159, 167, 167, 172, 172, 185, 185, 194, 194, 204, 204, 209, 209, 222, 222, 233, 233, 248, 248, 260, 260, 283, 283, 295, 295, 316, 316, 322, 322, 333, 333, 344, 344, 360, 360, 383, 383, 389, 389, 411, 411, 415, 415, 424, 424, 460, 460], "q = (1/2, 0, 0)": [55, 59, 81, 91, 99, 101, 103, 110, 110, 135, 141, 147, 148, 151, 156, 164, 169, 170, 172, 187, 190, 203, 207, 208, 214, 216, 217, 225, 232, 234, 242, 244, 249, 280, 289, 290, 290, 292, 298, 323, 331, 335, 343, 349, 354, 364, 364, 374, 385, 391, 393, 401, 402, 403, 416, 418, 425, 441, 441, 454], "q = (0, 1/2, 1/2)": [65, 65, 87, 87, 106, 106, 116, 116, 129, 129, 152, 152, 161, 161, 167, 167, 179, 179, 186, 186, 191, 191, 205, 205, 206, 206, 223, 223, 233, 233, 248, 248, 253, 253, 283, 283, 291, 291, 314, 314, 322, 322, 333, 333, 336, 336, 362, 362, 379, 379, 397, 397, 410, 410, 414, 414, 436, 436, 460, 460], "q = (1/2, 1/2, 0)": [70, 70, 92, 92, 101, 101, 105, 105, 129, 129, 141, 141, 156, 156, 169, 169, 175, 175, 180, 180, 187, 187, 210, 210, 213, 213, 221, 221, 233, 233, 245, 245, 254, 254, 280, 280, 289, 289, 311, 311, 329, 329, 336, 336, 357, 357, 366, 366, 384, 384, 390, 390, 421, 421, 428, 428, 431, 431, 445, 445], "q = (1/2, 0, 1/2)": [71, 77, 82, 88, 93, 102, 103, 112, 117, 126, 138, 145, 151, 157, 160, 162, 169, 176, 177, 180, 198, 200, 201, 203, 204, 210, 222, 230, 236, 238, 242, 243, 246, 250, 275, 287, 289, 302, 302, 320, 327, 330, 331, 345, 347, 348, 362, 364, 367, 381, 392, 403, 410, 414, 420, 432, 438, 444, 461, 468], "q = (1/2, 1/2, 1/2)": [74, 74, 91, 91, 100, 100, 111, 111, 134, 134, 142, 142, 149, 149, 164, 164, 182, 182, 185, 185, 195, 195, 203, 203, 210, 210, 215, 215, 234, 234, 240, 240, 246, 246, 281, 281, 293, 293, 308, 308, 321, 321, 341, 341, 351, 351, 360, 360, 377, 377, 402, 402, 409, 409, 430, 430, 442, 442, 455, 455]}, "dispersion_cm-1": {"(ζ, 0, 0)": {"ζ = 0": [0, 0, 0, 81, 95, 107, 108, 127, 137, 144, 152, 155, 155, 159, 167, 168, 170, 178, 179, 183, 193, 197, 201, 208, 209, 216, 217, 221, 224, 231, 243, 245, 257, 282, 292, 292, 307, 308, 313, 322, 327, 328, 336, 340, 349, 359, 363, 366, 383, 390, 394, 396, 397, 408, 409, 416, 423, 425, 427, 446], "ζ = 1/4*": [36, 38, 67, 82, 99, 102, 109, 120, 126, 134, 141, 147, 153, 155, 159, 165, 171, 175, 178, 187, 193, 198, 201, 204, 215, 217, 219, 228, 228, 234, 239, 245, 254, 279, 291, 295, 296, 298, 300, 322, 330, 332, 342, 346, 351, 364, 365, 368, 384, 390, 394, 397, 402, 406, 412, 419, 419, 432, 440, 447], "ζ = 1/2": [55, 59, 81, 91, 99, 101, 103, 110, 110, 135, 141, 147, 148, 151, 156, 164, 169, 170, 172, 187, 190, 203, 207, 208, 214, 216, 217, 225, 232, 234, 242, 244, 249, 280, 289, 290, 290, 292, 298, 323, 331, 335, 343, 349, 354, 364, 364, 374, 385, 391, 393, 401, 402, 403, 416, 418, 425, 441, 441, 454]}, "(0, ζ, 0)": {"ζ = 0": [0, 0, 0, 81, 95, 108, 114, 128, 137, 144, 147, 152, 155, 161, 166, 167, 168, 176, 178, 183, 193, 201, 204, 207, 208, 215, 216, 222, 227, 243, 245, 249, 250, 262, 286, 292, 295, 307, 308, 314, 322, 329, 336, 340, 346, 349, 363, 373, 374, 383, 390, 394, 396, 406, 416, 423, 425, 427, 445, 469], "ζ = 1/4*": [21, 38, 56, 81, 92, 97, 121, 133, 135, 145, 150, 153, 161, 162, 165, 168, 171, 176, 177, 182, 193, 194, 205, 206, 208, 218, 219, 221, 229, 238, 243, 251, 253, 263, 285, 288, 293, 303, 311, 314, 320, 329, 334, 337, 343, 354, 356, 363, 376, 384, 390, 393, 405, 408, 418, 420, 422, 425, 450, 467], "ζ = 1/2": [50, 50, 72, 72, 94, 94, 127, 127, 148, 148, 149, 149, 159, 159, 167, 167, 172, 172, 185, 185, 194, 194, 204, 204, 209, 209, 222, 222, 233, 233, 248, 248, 260, 260, 283, 283, 295, 295, 316, 316, 322, 322, 333, 333, 344, 344, 360, 360, 383, 383, 389, 389, 411, 411, 415, 415, 424, 424, 460, 460]}, "(0, 0, ζ)": {"ζ = 0": [0, 0, 0, 81, 95, 107, 108, 127, 137, 144, 147, 155, 159, 161, 167, 168, 171, 178, 179, 184, 193, 197, 201, 205, 208, 216, 217, 222, 231, 243, 245, 246, 251, 266, 286, 292, 292, 307, 308, 315, 322, 327, 329, 336, 340, 349, 366, 372, 378, 383, 390, 394, 397, 408, 416, 423, 425, 426, 443, 474], "ζ = 1/4*": [29, 35, 61, 79, 94, 102, 103, 127, 140, 146, 149, 149, 156, 161, 166, 167, 169, 175, 179, 179, 191, 196, 206, 209, 210, 213, 222, 223, 232, 237, 239, 247, 251, 263, 286, 291, 295, 308, 313, 313, 322, 325, 328, 336, 341, 348, 355, 364, 376, 383, 395, 399, 400, 408, 416, 420, 426, 436, 451, 472], "ζ = 1/2": [43, 69, 74, 77, 83, 95, 104, 128, 138, 147, 150, 155, 156, 160, 162, 164, 165, 175, 179, 181, 182, 200, 203, 210, 214, 216, 218, 226, 231, 234, 237, 249, 250, 260, 286, 287, 298, 307, 316, 318, 320, 323, 325, 333, 342, 343, 349, 362, 376, 383, 396, 400, 404, 409, 416, 421, 430, 441, 462, 466]}}, "density_of_states": {"bin_width_cm-1": 25, "percent_of_modes": [0, 1, 3, 5, 5, 6, 9, 8, 9, 8, 3, 7, 5, 7, 6, 5, 7, 5, 2]}, "mean_frequency_cm-1": 254, "mean_frequency_by_element_cm-1": {"Li": 294, "Ga": 184, "S": 223}, "debye_temperature_of_the_mean_frequency_K": 488, "widest_gap_cm-1": 0, "zero_point_energy_meV_per_atom": 47.3, "vibrational_free_energy_meV_per_atom": {"50 K": 47, "100 K": 45, "200 K": 33, "298 K": 12, "600 K": -93, "1000 K": -289}, "vibrational_entropy_J_per_K_mol_atoms": {"50 K": 1.6, "100 K": 6.3, "200 K": 16.5, "298 K": 24.6, "600 K": 40.7, "1000 K": 53.2}, "isochoric_heat_capacity_J_per_K_mol_atoms": {"50 K": 3.6, "100 K": 10.5, "200 K": 18.7, "298 K": 21.7, "600 K": 24.1, "1000 K": 24.6}, "isochoric_specific_heat_at_298_K_J_per_g_K": 0.932, "mean_on_site_force_constant_N_per_m": {"Li": 40, "Ga": 193, "S": 112}, "rms_displacement_along_one_axis_at_298_K_Å": {"Li": 0.163, "Ga": 0.105, "S": 0.112}, "rms_displacement_along_one_axis_at_0_K_Å": {"Li": 0.1, "Ga": 0.045, "S": 0.056}, "rms_displacement_by_axis_at_298_K_Å": {"Li": {"a": 0.16, "b": 0.165, "c": 0.164}, "Ga": {"a": 0.098, "b": 0.106, "c": 0.109}, "S": {"a": 0.107, "b": 0.112, "c": 0.115}}}, "structure": {"cell": {"a": 6.246, "b": 7.815, "c": 6.871, "beta": 90.67}, "sites": [["Li", "2a", 0, 0, 0], ["Li", "2e", 0.0085, 0.25, 0.4606], ["Li", "2e", 0.3448, 0.25, 0.8335], ["Li", "4f", 0.3549, 0.5134, 0.3337], ["Ga", "2e", 0.6287, 0.25, 0.1718], ["S", "2e", 0.2613, 0.25, 0.1733], ["S", "2e", 0.7527, 0.25, 0.8632], ["S", "4f", 0.2432, 0.5137, 0.669]], "relaxed_in": "r²SCAN", "starting_structure": "a calculated one from the Open Quantum Materials Database"}, "ground_state": {"method": "r²SCAN", "program": "dft", "energy_above_hull_meV_per_atom": 15, "magnetic_order": "none"}, "notes_on_the_results": {"notes": ["The zone's boundary is listed only where a wave doubles the cell. The softest mode there has 56% of its kinetic energy on S, 28% on Ga and 16% on Li, and moves the atoms mostly along b. Li moves furthest.", "The spectrum has no gap wider than 6 cm⁻¹."]}, "run_times": {"this_property": ["r²SCAN single point (20 atoms, 64 k-points): 30 s on 4 vCPUs (AMD EPYC).", "r²SCAN single point, 155 runs: from 7 s (20 atoms, 64 k-points) to 34 s (40 atoms, 32 k-points) on 16 vCPUs, summing to 34 min.", "r²SCAN DFPT permittivity and Born charges with their ground state (20 atoms, 36 k-points, further k-points of its own for the field's response): 56 s on 16 vCPUs (Intel Xeon).", "phonopy, phonon spectrum and thermal properties from given force constants (20 atoms): 4 s on 4 vCPUs (AMD EPYC).", "phonopy, phonon density of states from given force constants (20 atoms): 2 s on 4 vCPUs (AMD EPYC).", "phonopy, phonon dispersion from given force constants (20 atoms): 2 s on 4 vCPUs (AMD EPYC).", "Together these used 9.5 vCPU-hours."]}}